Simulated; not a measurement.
{"material": "GaN with Ca on 4.17% of the cation sites and Ti on 4.17% of the cation sites, stress-free", "series": ["Wurtzites with 2 Ca on cation sites and 2 Ti on cation sites, in a cell of 48 formula units, stress-free: the host changes", "GaN with 2 X on cation sites and 2 Ti on cation sites, in a cell of 48 formula units, stress-free: the element X changes", "GaN with 2 Ca on cation sites and 2 X on cation sites, in a cell of 48 formula units, stress-free: the element X changes", "GaN with n Ca on cation sites and n Ti on cation sites, in a cell of 48 formula units, stress-free: the number n changes"], "method": "Plane-wave PAW DFT in our DFT code, with static nuclei, in a neutral periodic cell of 48 formula units, Ga44Ca2Ti2N48. Structures were searched with the learned potential PET-MAD, which also proposed the steps, and relaxed on r²SCAN+rVV10's forces at the k-point (¼, ¼, ¼). Values in r²SCAN, PBEsol and LDA are each relaxed again in that functional, on its own lattice, and HSE06's are single points on the r²SCAN+rVV10 structures. Energies, gaps and charges are taken on four k-points that include Γ, after a search for lower electronic states, which also tries spin in the main method, and in the others if the gap is narrow. A gap is between the last filled and the first empty level there, a defect's included. The smooth cutoff is centred at 570 eV, or 510 eV in HSE06. The cell's size and c/a are free, and it keeps its hexagonal shape. The cations are in one fixed quasi-random arrangement. Coordinations are Hoppe's effective ones, with their weighted bond lengths. The dopants' and vacancies' sites aren't searched again in the reversed state, so it can differ in energy. Uniform reversal is a climbing elastic band on which the columns of atoms along c are held in step. The atoms are otherwise free. A barrier is its top over the starting state. That top wasn't tested for a second unstable direction, so a lower way may lie beside it. The polarisation is half the charge that a reversal moves along c, by Berry phases. Those phases, and the images' and the reversed state's energies, are at (¼, ¼, ¼). The steepest slope is the field along c at which the band's own path would run downhill throughout. Nothing is relaxed in a field, so it only estimates the intrinsic coercive field. Real films switch by nuclei and moving walls, at lower fields. The free path holds no atoms, and its barrier depends on the cell's size. It was searched with PET-MAD, on which its way between the saddles rests. The other methods have only the saddle that is highest in the main one.", "known_errors": ["The checks against measurements give mean differences, for r²SCAN+rVV10 unless another method is named. Our marks were set beforehand. A value's is in brackets, and changes between compositions or stresses have to be within 50% of their size, with 80% going the right way.", "The polarisation, against the remanent one of AlScN, AlBN, AlYN, AlGdN, GaScN and ZnMgO films: 7% off on 15 values (mark 10%); the changes are 37% off; 6 of 6 go the right way. This met our marks.", "The steepest slope of a uniform reversal's energy against its polarisation, in stress-free cells, against alloy films' coercive fields: 4.0 times as large on 9 values (mark 50%). This missed our marks. In clamped AlScN it's 6 times. Films switch by nuclei and moving walls.", "That slope's relative changes, against those of coercive fields: the changes are 39% off; 12 of 14 go the right way. This met our marks.", "Barriers have no measured values. Other dopants weren't checked, nor the effects of vacancies.", "VASP's r²SCAN+rVV10 differs by 1% on 6 barriers (of 228 meV per formula unit on average).", "In undoped crystals, on 24 barriers (of 409 meV per formula unit on average), the differences from the RPA are 3% for r²SCAN+rVV10, 4% for r²SCAN, 8% for PBEsol, 4% for LDA and 2% for HSE06.", "The free path is searched twice, the second time harder, and the lower sound one is kept. ", "Our DFT code warns that the Berry phases' mesh is coarse, but 2×2×4 k-points changed 7 polarisations by 0.2% at most.", "Another quasi-random arrangement of the dopants changed 12 uniform barriers by 4% on average, and 19 meV per formula unit at most."], "starting_state": {"r²SCAN+rVV10": {"a_A": 3.206, "c_A": 5.195, "c_over_a": 1.62, "mean_u": 0.3778, "least_and_most_buckling_of_a_column_A": [0.47, 0.69], "volume_per_cation_site_A3": 23.13, "by_element": {"Ga": {"coordination": 4.0, "bond_A": 1.948, "bader_charge_e": 1.66}, "Ca": {"coordination": 4.0, "bond_A": 2.237, "bader_charge_e": 1.45}, "Ti": {"coordination": 4.0, "bond_A": 1.926, "bader_charge_e": 2.05}, "N": {"coordination": 3.9, "bond_A": 1.95, "bader_charge_e": -1.67}}}, "gap_eV": {"r²SCAN+rVV10": 2.34, "HSE06": 3.26}}, "uniform_reversal": {"by the layered hexagonal structure": {"motion": "Each buckled layer flattens, and buckles the other way.", "barrier_meV_per_formula_unit": {"r²SCAN+rVV10": 421.4, "r²SCAN": 428.8, "PBEsol": 398.3, "LDA": 411.7, "HSE06": 426.2}, "polarisation_uC_per_cm2": {"r²SCAN+rVV10": 131.3, "r²SCAN": 130.7, "PBEsol": 131.0, "LDA": 133.7}, "steepest_slope_as_a_field_there_and_back_MV_per_cm": {"r²SCAN+rVV10": [37.5, 37.1], "r²SCAN": [37.0, 36.8], "PBEsol": [35.7, 35.3], "LDA": [37.1, 36.5]}, "reversed_state's_energy_meV_per_formula_unit": {"r²SCAN+rVV10": 2.7, "r²SCAN": 2.6, "PBEsol": 2.5, "LDA": 2.7}, "r²SCAN+rVV10": {"anions'_mean_travel_against_the_cations_A": 1.27, "effective_charge_of_an_anion_over_that_travel_e": -2.98, "images": {"charge_switched_uC_per_cm2": [0.0, 6.4, 17.1, 35.0, 61.5, 94.5, 131.2, 168.5, 201.8, 228.1, 245.7, 256.3, 262.5], "energy_meV_per_formula_unit": [0.0, 21.0, 79.4, 168.2, 279.7, 380.5, 421.7, 379.2, 277.0, 166.4, 79.8, 22.8, 2.7], "largest_force_left_eV_per_A": 0.06}}, "top": {"r²SCAN+rVV10": {"a_A": 3.339, "c_A": 4.667, "c_over_a": 1.398, "mean_u": 0.4999, "least_and_most_buckling_of_a_column_A": [0.0, 0.01], "volume_per_cation_site_A3": 22.52, "by_element": {"Ga": {"coordination": 3.6, "bond_A": 1.951, "bader_charge_e": 1.7}, "Ca": {"coordination": 4.6, "bond_A": 2.24, "bader_charge_e": 1.42}, "Ti": {"coordination": 4.2, "bond_A": 1.979, "bader_charge_e": 2.07}, "N": {"coordination": 3.6, "bond_A": 1.957, "bader_charge_e": -1.7}}}, "gap_eV": {"r²SCAN+rVV10": 1.91, "HSE06": 2.72}}}}, "lowest_free_path_found": {"search": "PET-MAD relaxed 10 paths, towards 1 reversed state. The one that was kept, by its r²SCAN+rVV10 top, began as the route by the layered hexagonal structure, taken by single columns. It has 21 high summits in PET-MAD, of which r²SCAN+rVV10 refined 1.", "barrier_meV_per_formula_unit": {"r²SCAN+rVV10": 108.1, "r²SCAN": 101.9, "PBEsol": 100.7, "LDA": 107.8, "HSE06": 98.3}, "r²SCAN+rVV10": {"barrier_eV_per_cell": 5.19, "barrier_over_the_lowest_uniform_one": 0.26, "columns_at_the_top": {"under a fifth of the way": 8, "on their way": 1, "over four fifths of the way": 15}}, "top": {"r²SCAN+rVV10": {"a_A": 3.217, "c_A": 5.287, "c_over_a": 1.643, "mean_u": 0.54, "least_and_most_buckling_of_a_column_A": [-0.73, 0.71], "volume_per_cation_site_A3": 23.7, "by_element": {"Ga": {"coordination": 3.9, "bond_A": 1.943, "bader_charge_e": 1.66}, "Ca": {"coordination": 4.0, "bond_A": 2.243, "bader_charge_e": 1.45}, "Ti": {"coordination": 4.0, "bond_A": 1.922, "bader_charge_e": 2.04}, "N": {"coordination": 3.8, "bond_A": 1.945, "bader_charge_e": -1.67}}}, "gap_eV": {"r²SCAN+rVV10": 2.17, "HSE06": 3.05}}}, "changes": {"from": "GaN, stress-free", "the barrier to uniform reversal by the layered hexagonal structure, in meV per formula unit": {"r²SCAN+rVV10": -68.8, "r²SCAN": -66.6, "PBEsol": -69.8, "LDA": -75.3, "HSE06": -63.5, "methods_agree_on_the_sign": "yes"}, "the barrier on the lowest free path found, in meV per formula unit": {"r²SCAN+rVV10": -18.1, "r²SCAN": -18.1, "PBEsol": -17.8, "LDA": -18.8, "HSE06": -18.1, "methods_agree_on_the_sign": "yes"}, "the polarisation that reverses by the layered hexagonal structure, in μC/cm²": {"r²SCAN+rVV10": -2.9, "r²SCAN": -2.8, "PBEsol": -2.7, "LDA": -2.9, "methods_agree_on_the_sign": "yes"}}, "r²SCAN+rVV10_structure_at_the_top_by_the_layered_hexagonal_structure": {"cell_A": [[10.016, 0.0, 0.0], [0.0, 11.565, 0.0], [0.0, 0.0, 9.333]], "fractional_positions": {"Ga": "0.0022 0.0006 0.9724; 0.1686 0.2492 0.9715; 0.0003 0.1678 0.2166; 0.1662 0.4174 0.2139; 0.9956 0.0011 0.4665; 0.1625 0.2559 0.4672; 0.0002 0.1681 0.7225; 0.1624 0.4171 0.7238; 0.9990 0.4998 0.9730; 0.1647 0.7521 0.9711; 0.0005 0.6655 0.2177; 0.1655 0.9165 0.2255; 0.9939 0.4988 0.4656; 0.1597 0.7465 0.4671; 0.0004 0.6644 0.7208; 0.1629 0.9163 0.7132; 0.3326 0.9991 0.9710; 0.4989 0.2462 0.9635; 0.3341 0.1693 0.2258; 0.5000 0.4159 0.2172; 0.5033 0.2535 0.4761; 0.3304 0.1620 0.7136; 0.3330 0.5012 0.9648; 0.5008 0.7512 0.9655; 0.3318 0.6665 0.2139; 0.5001 0.9164 0.2256; 0.5057 0.7457 0.4736; 0.3284 0.6714 0.7234; 0.5015 0.9165 0.7137; 0.6658 0.9978 0.9728; 0.8325 0.2483 0.9724; 0.6649 0.1662 0.2173; 0.8318 0.4144 0.2171; 0.6720 0.9986 0.4667; 0.8324 0.2475 0.4669; 0.6697 0.1590 0.7223; 0.8395 0.4146 0.7226; 0.6691 0.5015 0.9575; 0.8353 0.7516 0.9675; 0.8347 0.9186 0.2163; 0.6716 0.5004 0.4827; 0.8352 0.7524 0.4713; 0.6733 0.6728 0.7202; 0.8372 0.9188 0.7226", "Ca": "0.3331 0.0007 0.4686; 0.5010 0.4152 0.7250", "Ti": "0.3295 0.5034 0.4705; 0.6675 0.6650 0.2187", "N": "0.0001 0.0026 0.2153; 0.1649 0.2519 0.2165; 0.0001 0.1671 0.4713; 0.1610 0.4217 0.4644; 0.0000 0.0024 0.7235; 0.1666 0.2519 0.7221; 0.0002 0.1680 0.9677; 0.1685 0.4183 0.9728; 0.9986 0.4996 0.2152; 0.1659 0.7481 0.2174; 0.9954 0.6624 0.4695; 0.1451 0.9061 0.4654; 0.0001 0.4989 0.7233; 0.1635 0.7512 0.7209; 0.9991 0.6663 0.9689; 0.1654 0.9158 0.9734; 0.3337 0.0000 0.2108; 0.5013 0.2511 0.2186; 0.3316 0.1899 0.4664; 0.5019 0.4233 0.4649; 0.3305 0.9954 0.7289; 0.5015 0.2276 0.7216; 0.3323 0.1663 0.9734; 0.4994 0.4186 0.9778; 0.3325 0.5007 0.2326; 0.5004 0.7474 0.2188; 0.3332 0.6697 0.4650; 0.5208 0.9052 0.4709; 0.3134 0.5110 0.7016; 0.5015 0.7466 0.7199; 0.3335 0.6667 0.9717; 0.5001 0.9147 0.9684; 0.6664 0.9991 0.2149; 0.8331 0.2485 0.2198; 0.6668 0.1646 0.4663; 0.8319 0.4136 0.4639; 0.6709 0.9948 0.7246; 0.8320 0.2496 0.7195; 0.6674 0.1651 0.9732; 0.8326 0.4153 0.9755; 0.6668 0.5014 0.2185; 0.8342 0.7495 0.2194; 0.6717 0.6643 0.4582; 0.8345 0.9167 0.4636; 0.6896 0.5124 0.7227; 0.8374 0.7540 0.7192; 0.6682 0.6683 0.9805; 0.8349 0.9162 0.9752"}}, "run_times": ["one route's r²SCAN+rVV10 relaxations and elastic bands in our DFT code, with starts and steps from PET-MAD (96 atoms): 738 s on 8 vCPUs (AMD EPYC).", "a search for paths with PET-MAD, and its r²SCAN+rVV10 saddles in our DFT code, 2 runs (96 atoms): 3,197 to 12,116 s each on 8 vCPUs (Intel Xeon).", "r²SCAN+rVV10 single points in our DFT code, with a search for lower electronic states and Bader charges (96 atoms): 1,378 s on 8 vCPUs (Intel Xeon).", "the phases, bands and saddle relaxed again in r²SCAN, in our DFT code, with steps from PET-MAD (96 atoms): 581 s on 8 vCPUs (Intel Xeon).", "r²SCAN single points in our DFT code, with a search for lower electronic states (96 atoms): 530 s on 8 vCPUs (Intel Xeon).", "the phases, bands and saddle relaxed again in PBEsol, in our DFT code, with steps from PET-MAD (96 atoms): 829 s on 8 vCPUs (Intel Xeon).", "PBEsol single points in our DFT code, with a search for lower electronic states (96 atoms): 576 s on 8 vCPUs (Intel Xeon).", "the phases, bands and saddle relaxed again in LDA, in our DFT code, with steps from PET-MAD (96 atoms): 444 s on 8 vCPUs (Intel Xeon).", "LDA single points in our DFT code, with a search for lower electronic states (96 atoms): 185 s on 8 vCPUs (Intel Xeon).", "HSE06 single points in our DFT code, with a search for lower electronic states (96 atoms): 1,519 s on 16 vCPUs (AMD EPYC).", "r²SCAN+rVV10 single points in our DFT code, with a search for lower electronic states and Berry phases (96 atoms): 1,200 s on 8 vCPUs (Intel Xeon).", "r²SCAN single points in our DFT code, with a search for lower electronic states and Berry phases (96 atoms): 1,007 s on 8 vCPUs (Intel Xeon).", "PBEsol single points in our DFT code, with a search for lower electronic states and Berry phases (96 atoms): 255 s on 8 vCPUs (Intel Xeon).", "LDA single points in our DFT code, with a search for lower electronic states and Berry phases (96 atoms): 126 s on 8 vCPUs (AMD EPYC)."]}